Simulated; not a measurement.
{"formula": "Bi4V2O11", "space_group": "Cm", "property": "self-trapping of a carrier as a small polaron", "of": {"carrier": "electron"}, "method": {"name": "r²SCAN supercell at one k-point, searched from several distortions in PBEsol, with the carrier's self-interaction avoided by taking its energy from an orbital of the distorted, neutral cell and its forces from a run with a twentieth of it, and corrected for the cell's size", "program": "VASP 6.6.1, with our DFT code for the permittivities, and pydefect 0.10.1 for the correction", "known_error": "In 34 cases in oxides and halides, of which only three were free holes, it agreed with measurement on whether a carrier traps itself."}, "notes": ["The values leave out spin–orbit coupling.", "The remaining notes are on the crystal's structure and ground state.", "With spin–orbit coupling a gap in r²SCAN is usually too narrow, so it needn't be nearer the real one than the gap without."], "caution": "Some of these results are doubtful; see the notes after them.", "structure": {"cell": {"a": 5.68, "b": 15.153, "c": 5.63, "beta": 92.21}, "sites": [["Bi", "4b", 0, 0.1612, 0], ["Bi", "4b", 0.0706, 0.3238, 0.4774], ["V", "2a", 0.0725, 0, 0.5125], ["V", "2a", 0.502, 0, 0.9422], ["O", "2a", 0.2795, 0, 0.119], ["O", "2a", 0.3731, 0, 0.6435], ["O", "2a", 0.9185, 0, 0.7546], ["O", "4b", 0.132, 0.3988, -0.0022], ["O", "4b", 0.3007, 0.2471, 0.2246], ["O", "4b", 0.3202, 0.2501, 0.7071], ["O", "4b", 0.4914, 0.4023, 0.3817]], "relaxed_in": "r²SCAN", "starting_structure": "a calculated one from the Alexandria database"}, "values": {"trapping_energy_eV": null}, "ground_state": {"method": "r²SCAN", "program": "our DFT code", "energy_above_hull_meV_per_atom": 17, "magnetic_order": "none"}, "notes_on_the_results": {"notes": ["The perfect crystal gains by a distortion that a defect or a carrier set off in another calculation, so it is probably unstable at 0 K, and these numbers are for the undistorted form.", "The supercell has 68 atoms, and its images lie 9.9 Å apart. In that cell, at one mean-value k-point, away from Γ, VASP relaxed three starting distortions with PBEsol, and then with r²SCAN the lowest that stayed localised. In r²SCAN, at that k-point, the undistorted cell's lowest empty orbital is 78% on V and 20% on O, counting only what lies within spheres about the atoms, which would miss much of it if it is s-like. The electron's level is the energy of the lowest empty orbital of the distorted, neutral cell.", "Self-trapping energy: not settled, since from two starting structures the whole supercell rearranged, with its far atoms moving by 0.38 Å on average, so the crystal may be unstable, or too soft for a cell of this size. Another starting structure left the electron on a single V (one with 5 O neighbours), where it gains 0.67 eV over a free one at the conduction-band bottom, so by this method the trapping energy is at least that in the crystal as it stands.", "In that state its level lies 1.54 eV below the conduction-band bottom. These numbers, and the structure below, are only for information and may be wrong.", "74% of its orbital is on one V, with 9% on one O nearby. The V's 5 bonds to O, of 1.66 to 2.62 Å, change by between −0.06 and +0.09 Å.", "These energies already include pydefect's correction for the cell's small size, mostly for the ions' polarisation beyond it. It lowers the electron's energy by 0.30 eV and deepens its level by 0.59 eV, but those parts depend on the supercell. The correction uses a high-frequency permittivity of 5.4 to 5.7 by axis, and a static permittivity of 29 to 44 by axis.", "The remaining notes are on the crystal's structure and ground state.", "The crystal's relaxation moved far from the starting structure.", "Such an estimate is often off by about 10 meV per atom. The estimate rests on a structure that a learned potential relaxed, and DFT didn't.", "Another structure of this formula, one from the Materials Project in space group P2_1/c, lies 11 meV per atom below the crystal.", "Without spin–orbit coupling, a wide gap in r²SCAN of an oxide of Bi is typically within about 10% of the measured edge of absorption."]}, "run_times": {"this_property": ["Our DFT code, r²SCAN single point (17 atoms, 36 k-points): 12 s on 4 vCPUs (AMD EPYC).", "Our DFT code, r²SCAN DFPT Γ-point phonons, permittivity and Born charges with their ground state (17 atoms, 75 k-points, further k-points of its own for the field's response): 86 s on 16 vCPUs (AMD EPYC).", "pydefect, finite-size charge corrections, 4 runs: 3 to 5 s each on 4 vCPUs (AMD EPYC), summing to 17 s."]}}